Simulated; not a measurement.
{"formula": "La3Cr2AmV2O12", "space_group": "P2", "property": "Bader charges", "method": {"name": "r²SCAN+U (U = 1 eV on Cr and 1 eV on V), with Bader's analysis of the density", "program": "our DFT code", "known_error": "In our tests on over 100 crystals, our DFT code's and VASP's mean charges of an element differed by 0.01 e in the median, and by about 0.3 e at most, in perchlorates, where our DFT code's match a calculation with all the electrons."}, "notes": ["A Bader charge is not an oxidation state: in a salt it's usually smaller, and in an alloy it also counts how the atoms share the space.", "Our own script averages the atoms' charges, and gives any maximum of the density on a bond between two like atoms of a non-metal or metalloid to those atoms.", "The values leave out spin–orbit coupling.", "The remaining notes are on the crystal's structure and ground state.", "Nearly all the compounds of Am from which the hull is built are copies of like elements' compounds, so a missing competing phase is likelier than usual.", "A partly filled 5f shell has several states in r²SCAN, and a calculation can end in one that is up to 0.1 eV per atom above the lowest, with another gap and another ranking of the magnetic orders. An order of the 5f electrons can distort a crystal far more here than it really does: in our tests it strained a cubic one by 3.5%. In our tests against measurement, r²SCAN bound trivalent americium too weakly, by about 0.8 eV for each Am atom, and tetravalent by 0.4. So it can make americium divalent where it really isn't.", "The ground state's moments on americium are the spins alone, without the orbital moments that spin–orbit coupling brings. In trivalent americium, the usual kind, the orbital moment cancels the spin, so americium may really have no moment.", "r²SCAN puts the filled 5f levels of americium too high and the empty ones too low, so the real gap may be much wider than r²SCAN's, as it was by 1.5 to 2 eV in our tests of three dioxides.", "r²SCAN+U can choose the wrong magnetic order, or give one to a crystal that really has none."], "caution": "The crystal's structure or ground state is in some doubt; see the notes after the results.", "structure": {"cell": {"a": 3.941, "b": 7.788, "c": 7.687, "beta": 90.01}, "sites": [["La", "1a", 0, 0, 0], ["La", "1a", 0, 0.4935, 0], ["La", "1b", 0, 0.9938, 0.5], ["Cr", "2e", 0.4984, 0.2441, 0.7481], ["Am", "1b", 0, 0.4857, 0.5], ["V", "2e", 0.4985, 0.7415, 0.7478], ["O", "1c", 0.5, 0.2961, 0], ["O", "1c", 0.5, 0.6937, 0], ["O", "1d", 0.5, 0.1888, 0.5], ["O", "1d", 0.5, 0.795, 0.5], ["O", "2e", 0.001, 0.741, 0.2502], ["O", "2e", 0.0015, 0.246, 0.2517], ["O", "2e", 0.4945, 0.4899, 0.6919], ["O", "2e", 0.4997, 0.9966, 0.1999]], "relaxed_in": "r²SCAN+U (U = 1 eV on Cr and 1 eV on V)", "starting_structure": "a guess, made by putting other elements into another crystal's structure, with its cell estimated from like compounds, by learned potentials and a fit to DFT's volumes"}, "values": {"mean_charges_e": {"La": 2.15, "Cr": 1.86, "Am": 2.04, "V": 1.95, "O": -1.34}, "mean_basin_volumes_Å3": {"La": 17.4, "Cr": 7.2, "Am": 17.2, "V": 7.3, "O": 11.5}}, "ground_state": {"method": "r²SCAN+U", "program": "our DFT code", "energy_above_hull_meV_per_atom": 31, "magnetic_order": "antiferromagnetic"}, "notes_on_the_results": {"notes": ["The remaining notes are on the crystal's structure and ground state.", "The crystal's structure is within 0.1 Å of space group Pmm2.", "The crystal's relaxation began in space group Pmm2 with 20 atoms in the primitive cell, and didn't keep that symmetry.", "The ground state's band edges weren't searched for again with spin–orbit coupling, so its gap with that may be too wide."]}, "run_times": {"this_property": ["Our DFT code, r²SCAN+U single point with Bader charges (40 atoms, 96 k-points, spin-polarised): 2.8 min on 16 vCPUs (Intel Xeon)."]}}